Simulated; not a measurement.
{"material": "amorphous Si₉₅Al₅ oxide", "nominal_atomic_percent": {"Al": 1.68, "O": 66.39, "Si": 31.93}, "how_its_cells_were_made": "The learned potential PET-MAD-S 1.6 cooled 6 melts of about 101 atoms (starting temperature 4400 to 4500 K) at 96 to 99 K/ps, with its pressure corrected to DFT's, to 45% of their starting temperature, and then to 300 K in a few ps. VASP, in r²SCAN+rVV10 without spin, then relaxed each glass's atoms and volume at 0 K. Springs kept the hot anions from pairing. So fast a quench leaves more disorder than a real glass has, and the composition may really crystallise or unmix.", "cell": "Number 3 of 6. One cell's values scatter about the glass's.", "atoms_in_the_cell": {"Al": 2, "O": 67, "Si": 32}, "structure": {"method": "A learned potential's quench, last relaxed in r²SCAN+rVV10 by our DFT code.", "cubic_cell_side_angstrom": 11.67, "positions_angstrom": {"Al": [[9.02, 9.43, 1.9], [9.51, 5.77, 4.43]], "O": [[0.63, 0.86, 8.56], [9.64, 4.58, 10.35], [9.17, 4.02, 7.69], [11.07, 6.79, 4.46], [8.17, 8.43, 0.76], [0.87, 7.3, 6.32], [7.52, 3.52, 0.97], [1.91, 9.16, 8.03], [7.56, 1.42, 3.45], [6.56, 5.5, 2.37], [4.01, 1.34, 5.73], [2.13, 6.42, 11.25], [0.41, 9.45, 4.35], [5.4, 9.79, 0.19], [1.98, 5.89, 2.05], [6.3, 7.3, 9.42], [7.7, 8.32, 7.33], [3.48, 8.77, 10.2], [10.63, 2.11, 6.5], [6.11, 3.5, 3.91], [3.5, 7.46, 6.59], [9.97, 8.77, 5.8], [1.57, 0.11, 5.17], [11.62, 3.25, 8.51], [1.02, 10.43, 0.9], [4.21, 5.7, 9.72], [3.2, 7.37, 3.93], [8.95, 4.75, 3.16], [4.96, 7.23, 0.04], [2.8, 9.54, 5.37], [2.21, 10.99, 9.95], [3.15, 8.92, 1.13], [8.36, 6.83, 5.18], [2.04, 6.79, 8.66], [2.84, 0.07, 7.53], [11.09, 5.73, 8.59], [5.19, 0.26, 10.51], [1.09, 4.88, 6.84], [5.22, 8.75, 4.97], [7.63, 9.51, 5.08], [8.52, 3.18, 5.24], [8.48, 8.76, 9.78], [2.42, 10.61, 3.06], [3.19, 1.71, 9.56], [10.29, 9.52, 0.23], [8.3, 10.91, 2.25], [10.12, 7.15, 10.9], [5.01, 3.71, 1.33], [1.58, 5.35, 4.5], [6.36, 5.13, 11.04], [9.93, 8.65, 3.11], [0.48, 7.83, 1.11], [3.55, 11.52, 0.9], [6.55, 1.79, 5.89], [6.12, 0.45, 1.35], [8.86, 5.76, 0.88], [6.01, 10.97, 3.68], [8.53, 6.3, 8.68], [1.83, 4.51, 9.48], [0.76, 8.91, 10.4], [5.57, 2.75, 10.56], [11.52, 5.35, 0.49], [5.37, 1.39, 8.15], [4.04, 4.98, 3.42], [10.56, 4.76, 5.56], [5.71, 11.03, 6.32], [1.6, 2.2, 6.6]], "Si": [[1.1, 6.36, 0.81], [0.25, 9.17, 0.24], [4.83, 1.58, 9.67], [2.62, 5.86, 9.83], [7.99, 4.85, 1.88], [0.66, 4.69, 8.37], [7.03, 0.1, 2.67], [5.09, 11.38, 0.35], [2.2, 0.56, 8.94], [0.25, 2.05, 7.51], [5.38, 0.94, 6.57], [9.17, 8.42, 11.2], [5.4, 4.42, 2.78], [2.1, 9.42, 9.61], [6.11, 3.7, 0.11], [2.54, 10.4, 1.49], [0.49, 5.82, 5.61], [1.74, 10.33, 4.47], [4.26, 8.67, 11.64], [7.74, 7.68, 8.79], [9.6, 5.12, 8.81], [3.73, 8.24, 5.18], [2.7, 5.89, 3.48], [2.52, 0.93, 6.19], [2.07, 7.7, 7.34], [5.5, 6.35, 10.46], [10.06, 5.64, 11.52], [8.39, 8.3, 5.85], [9.72, 3.45, 6.28], [6.13, 10.09, 5.04], [7.19, 2.49, 4.59], [10.8, 8.47, 4.44]]}}, "density": {"method": "The volume that VASP's r²SCAN+rVV10 gave after the learned potential's quench.", "known_error": "It was 4% from the measured density (root mean square) in 45 oxide glasses and dense films.", "caution": "Some of these results are doubtful; see the notes after them.", "g_per_cm3": 2.12, "notes_on_the_results": {"caution": ["In this cell, 12% of the volume lies over 2.2 Å from any atom, where another cell of this glass has 5%. Such holes can put the density, the conductivity and the dielectric constants far under a dense film's."]}}, "thermal_conductivity": {"method": "Calculated by the harmonic theory of Allen and Feldman, in r²SCAN+rVV10 without spin, by our plane-wave PAW DFT code. That relaxed the cell's atoms again at its volume, to 0.003 eV/Å, and found its force constants by perturbation theory, at 500 eV and Γ. They were interpolated to 4×4×4 wavevectors, with the long-ranged forces of the Born charges. A mode's diffusivity sums its couplings to the others by the heat flux, and we gave that sum's delta function a Gaussian's standard deviation of 1.5 meV, which is four spacings of the lower half of the modes. The modes have Bose–Einstein statistics, and the structure is frozen at every temperature. Anharmonicity, the long free paths of sound waves, any electrons' heat and a film's interfaces are left out.", "known_error": "It usually reads low, and it failed its check on films. For about 55 bulk oxide glasses at room temperature, it gave a median 0.8 of the measured value, and 0.65 to 1.1 for eight in ten. About a quarter of those were measured as diffusivities, which we multiplied by our own heat capacities. For 19 oxide and nitride films the median was 0.8 too, but that range was 0.5 to 1.6, and it predicted the changes between one laboratory's films no better than assuming none. In–Zn and In–Ga–Zn oxides read 0.45 to 0.75, and no oxide of Hf or Zr could be checked. Other temperatures are nearly unchecked, and the cold values can be much lower still, as Si₃N₄'s was at 100 K.", "at_300_k_w_per_m_k": 0.857, "along_x_y_and_z_at_300_k_w_per_m_k": [0.865, 0.676, 1.03], "by_temperature_w_per_m_k": {"100 K": 0.409, "150 K": 0.58, "200 K": 0.701, "250 K": 0.79, "300 K": 0.857, "400 K": 0.949, "500 K": 1.01, "600 K": 1.04}}, "dielectric_response": {"method": "Perturbation theory in r²SCAN+rVV10 by our DFT code, on a shifted 2×2×2 mesh, with the ions' part from the harmonic modes at Γ. One soft mode can dominate that part in a cell.", "known_error": "These weren't themselves checked against measurements. In 356 oxide cells both constants were a median 2% above those of a method in VASP, whose static constant erred by about 25% against measured oxides. That one was 1.6 to 1.8 times too high for five of nine films with much La or Zr, and only 0.4 to 0.6 of the four highest measured constants, those of Nb₂O₅, SrTa₂O₆, LaLuO₃ and a bismuth borate.", "electronic_dielectric_constant": 2.08, "static_dielectric_constant": 3.79, "mean_born_charges_e": {"Al": 2.59, "O": -1.59, "Si": 3.16}}, "run_times": ["r²SCAN+rVV10 relaxation, perturbation theory with a field and Allen–Feldman sums in our DFT code (101 atoms): 744 s on 16 vCPUs (AMD EPYC)."]}